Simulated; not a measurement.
{"formula": "AuIn5Se8", "space_group": "C2", "property": "electric field gradients and quadrupole couplings", "method": {"name": "r²SCAN+rVV10", "program": "dft", "known_error": "These runs use's own PAW data, which differ from the ground state's."}, "notes": ["The gradients are for atoms at rest. Vzz is the tensor's principal value of largest size. A coupling is the size of eQVzz/h, for the isotope's tabulated quadrupole moment Q (Stone, IAEA, INDC(NDS)-0833, 2021). A site's number counts its element's sites in the structure's order.", "Spin–orbit coupling is left out, which can move the gradients at and beside Au and In. In our tests it moved some heavy elements' by next to nothing, and Bi's in Bi₂Se₃ by over half."], "caution": "Some of these results are doubtful; see the notes after them.", "values": {"sites": {"Au": {"Vzz_1e21_V_per_m2": 5.05, "asymmetry": 0.41, "Vzz_axis": "at 85° to its shortest bond (to Se)", "isotope": "197Au", "quadrupole_coupling_size_MHz": 66.8, "highest_NQR_line_MHz": 34.3}, "In1": {"Vzz_1e21_V_per_m2": 7.78, "asymmetry": 0.87, "isotope": "115In", "quadrupole_coupling_size_MHz": 145, "highest_NQR_line_MHz": 22.7}, "In2": {"Vzz_1e21_V_per_m2": -0.91, "asymmetry": 0.66, "isotope": "115In", "quadrupole_coupling_size_MHz": 17.0, "highest_NQR_line_MHz": 2.72}, "In3": {"Vzz_1e21_V_per_m2": 7.57, "asymmetry": 0.6, "isotope": "115In", "quadrupole_coupling_size_MHz": 141, "highest_NQR_line_MHz": 22.9}, "In4": {"Vzz_1e21_V_per_m2": -7.84, "asymmetry": 0.96, "isotope": "115In", "quadrupole_coupling_size_MHz": 146, "highest_NQR_line_MHz": 22.5}, "Se1": {"Vzz_1e21_V_per_m2": -15.1, "asymmetry": 0.21}, "Se2": {"Vzz_1e21_V_per_m2": -16.6, "asymmetry": 0.45}, "Se3": {"Vzz_1e21_V_per_m2": -20.3, "asymmetry": 0.28}, "Se4": {"Vzz_1e21_V_per_m2": -15.4, "asymmetry": 0.27}}}, "structure": {"cell": {"a": 8.226, "b": 11.602, "c": 8.246, "beta": 90.37}, "sites": [["Au", "2a", 0, 0, 0], ["In", "2a", 0, 0.479, 0], ["In", "2b", 0, 0.489, 0.5], ["In", "2b", 0, 1.0041, 0.5], ["In", "4c", 0.2374, 0.2408, 0.2398], ["Se", "4c", 0.0162, 0.6253, 0.2478], ["Se", "4c", 0.0344, 0.1327, 0.7508], ["Se", "4c", 0.2428, 0.8553, 0.0261], ["Se", "4c", 0.2442, 0.8569, 0.481]], "relaxed_in": "r²SCAN+rVV10", "starting_structure": "a guess, made by putting other elements into another crystal's structure, and relaxing or resizing it with learned potentials"}, "ground_state": {"method": "r²SCAN+rVV10", "program": "dft", "energy_above_hull_meV_per_atom": 25, "magnetic_order": "none"}, "notes_on_the_results": {"notes": ["By Löwdin's projections in the DFT code, Au's d orbitals hold 9.79 electrons, and dxy + dx²−y² − (dxz + dyz)/2 − dz² is −0.01, with z along the axis of Vzz. These counts move charge from anions to cations, so they compare only between sites with like neighbours, and to about 0.03 electron. A positive imbalance makes Vzz more positive, but uneven p orbitals, which aren't counted, often outweigh it.", "The gradient at Au is less sure than the known error says. Those of linear gold(I) were 11 to 38% too small, and those of square-planar gold(III) up to 1.9 mm/s off, most of all where the measured one is near zero.", "Where the asymmetry is near 1, Vzz's sign and axis say little.", "The remaining notes are on the crystal's structure and ground state.", "In r²SCAN+rVV10, a gap as narrow as this crystal's is often half the real one, or less."]}, "run_times": {"this_property": ["r²SCAN+rVV10 single point with electric field gradients (14 atoms, 128 k-points): 2.1 min on 4 vCPUs (Intel Xeon).", "r²SCAN+rVV10 single point (14 atoms, 128 k-points): 34 s on 16 vCPUs (AMD EPYC).", "Together these used 18 vCPU-minutes."]}}